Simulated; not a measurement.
{"formula": "Ca2Pd2Zn15", "space_group": "R-3m", "property": "electric field gradients and quadrupole couplings", "method": {"name": "r²SCAN", "program": "our DFT code", "known_error": "In our tests on 74 crystals, 83 quadrupole couplings of various elements lay typically 10% from the measured ones, and within 25% four times in five, though small ones can be far off."}, "notes": ["The gradients are for atoms at rest. Vzz is the tensor's principal value of largest size. A coupling is the size of eQVzz/h, for the isotope's tabulated quadrupole moment Q (Stone, IAEA, INDC(NDS)-0833, 2021). A site's number counts its element's sites in the structure's order.", "The gradient at Pd is what is left of large parts that cancel. In our repeats of gradients over 0.3 × 10²¹ V/m² that passed our other checks, our DFT code's and VASP's sizes differed by over a quarter at 3 of 36 sites of Pd and 12 of 55 of Pt."], "caution": "Some of these results are doubtful; see the notes after them.", "values": {"sites": {"Ca": {"Vzz_1e21_V_per_m2": -0.53, "asymmetry": 0.0, "isotope": "43Ca", "quadrupole_coupling_size_MHz": 0.519, "highest_NQR_line_MHz": 0.111}, "Pd": {"Vzz_1e21_V_per_m2": 1.65, "asymmetry": 0.0, "isotope": "105Pd", "quadrupole_coupling_size_MHz": 26.4, "highest_NQR_line_MHz": 7.91}, "Zn1": {"Vzz_1e21_V_per_m2": -2.42, "asymmetry": 0.9, "Vzz_axis": "at 49° to its shortest bond (to Zn)", "isotope": "67Zn", "quadrupole_coupling_size_MHz": 7.15, "highest_NQR_line_MHz": 1.92}, "Zn2": {"Vzz_1e21_V_per_m2": -2.25, "asymmetry": 0.66, "Vzz_axis": "at 22° to its shortest bond (to Zn)", "isotope": "67Zn", "quadrupole_coupling_size_MHz": 6.63, "highest_NQR_line_MHz": 1.86}, "Zn3": {"Vzz_1e21_V_per_m2": 1.65, "asymmetry": 0.4, "Vzz_axis": "at 74° to its shortest bond (to Zn)", "isotope": "67Zn", "quadrupole_coupling_size_MHz": 4.85, "highest_NQR_line_MHz": 1.41}}}, "structure": {"cell": {"a": 8.967, "c": 12.917}, "sites": [["Ca", "6c", 0, 0, 0.3391], ["Pd", "6c", 0, 0, 0.1083], ["Zn", "9d", 0.5, 0, 0.5], ["Zn", "18f", 0.2877, 0, 0], ["Zn", "18h", 0.1657, 0.8343, 0.4865]], "relaxed_in": "r²SCAN", "starting_structure": "a calculated one from the Alexandria database"}, "ground_state": {"method": "r²SCAN", "program": "our DFT code", "energy_above_hull_meV_per_atom": 12, "magnetic_order": "none"}, "notes_on_the_results": {"notes": ["At Zn3, a coarser mesh of k-points changes the gradient by 5%.", "At Ca and Pd, a coarser mesh of k-points may change the gradient by up to a quarter, or by 0.04 × 10²¹ V/m² where it is small.", "Where the asymmetry is near 1, Vzz's sign and axis say little."]}, "run_times": {"this_property": ["Our DFT code, r²SCAN single point with electric field gradients, 2 runs (19 atoms): 17 s (400 k-points) and 24 s (720 k-points) on 16 vCPUs (AMD EPYC)."]}}